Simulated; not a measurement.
{"formula": "Y3NbO7", "space_group": "C222_1", "property": "band gap", "method": {"name": "HSE06, without phonons or spin–orbit coupling, but for the values that name the coupling", "program": "dft"}, "notes": ["HSE06's band edges were sought on its k-mesh, at points where the ground state's bands lie at or near their edges, and where its own levels pointed to a narrower gap. So a place that symmetry doesn't fix is usually taken from those bands, and is only rough.", "Coordinates of k are in the reciprocal axes of the conventional cell."], "values": {"band_gap_eV": 4.41, "gap_type": "indirect", "valence_top_at": "zone-boundary point k = (0, 1, 0)", "conduction_bottom_at": "Γ", "least_direct_gap_eV": 4.66, "least_direct_gap_at": "near k = (0.16, 0, 0)", "band_gap_with_spin_orbit_eV": 4.41}, "structure": {"cell": {"a": 7.514, "b": 10.486, "c": 7.428}, "sites": [["Y", "4a", 0.0353, 0, 0], ["Y", "8c", 0.2322, 0.2681, 0.759], ["Nb", "4a", 0.5024, 0, 0], ["O", "4b", 0, 0.1289, 0.25], ["O", "4b", 0, 0.5691, 0.25], ["O", "4b", 0, 0.8604, 0.25], ["O", "8c", 0.1787, 0.372, 0.0447], ["O", "8c", 0.2057, 0.3769, 0.4767]], "relaxed_in": "r²SCAN", "starting_structure": "a calculated one from the Alexandria database"}, "ground_state": {"method": "r²SCAN", "program": "dft", "energy_above_hull_meV_per_atom": 7, "band_gap_eV": 3.35, "magnetic_order": "none"}, "notes_on_the_results": {"notes": ["Spin–orbit coupling doesn't change the gap in r²SCAN on this structure, and so is taken not to change HSE06's."], "on_the_method": {"known_error": "In our tests on 35 oxides of early transition metals to which it gave over 4 eV, HSE06's gap was always wider than the measured one, mostly an edge of absorption, by 1.0 eV on average."}}, "run_times": {"this_property": ["HSE06 single point with band energies (22 atoms, 3×3×3 k-mesh, bands at 4 k-points): 83 s on 16 vCPUs (AMD EPYC).", "r²SCAN+SOC single point with band energies (22 atoms, 36 k-points, with a search for the band edges over many further k-points): 58 s on 16 vCPUs (AMD EPYC).", "Together these used 38 vCPU-minutes.", "Of these, the runs added for a study of the band edges with spin–orbit coupling (methods run: r²SCAN+SOC) used 15 vCPU-minutes.", "A calculation may also rest on runs that weren't added for it."]}}